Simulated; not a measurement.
{"formula": "Sr2ZnSbP", "space_group": "P2_1/m", "property": "point defect", "of": {"defect": "Sb vacancy"}, "method": {"name": "DD-RSH-CAM supercell at one k-point, with the atoms held where r²SCAN+rVV10 left them after a search in PBEsol, and corrected for its size", "program": "Our DFT code for the hybrid's energies, with VASP 6.6.1 for the search and the defect's orbitals, our DFT code for the band gap and the permittivities, and pydefect 0.10.1 for the correction", "known_error": "Seven anion vacancies' levels were 0.2 eV from measured ones on average. Those checks against measurement, and any on this hybrid's levels in the notes, took its energies from VASP, and weren't repeated with our DFT code's, which are used here."}, "notes": ["Charges from +3 to +1 were calculated, in a supercell of 50 atoms whose images lie 11.1 Å apart. There, at one mean-value k-point, away from Γ, VASP relaxed seven defect structures with PBEsol, and then, with r²SCAN+rVV10, the best at each charge that the defect held. A relaxation stops, often at its first step in the second functional, once it is predicted to gain under 4 meV more in the first or 8 meV in the second, and that gain is counted. One that runs out of steps may have up to 50 meV left. The size correction (after Kumagai and Oba) uses a static permittivity of 12.8 to 18.1 by axis.", "A shallow level's depth isn't the hybrid's own, since the model takes its mass and permittivity from the study in r²SCAN.", "The remaining notes are on the crystal's structure and ground state.", "Without spin–orbit coupling, a narrow gap in r²SCAN+rVV10 of a compound of Sb, Te, Hg or Tl can be too wide as well as too narrow."], "caution": "Some of these results are doubtful; see the notes after them.", "structure": {"cell": {"a": 7.528, "b": 4.423, "c": 9.309, "beta": 106.76}, "sites": [["Sr", "2e", 0.1894, 0.25, 0.3951], ["Sr", "2e", 0.2263, 0.25, 0.9698], ["Zn", "2e", 0.5143, 0.25, 0.7379], ["Sb", "2e", 0.6901, 0.25, 0.3018], ["P", "2e", 0.8259, 0.25, 0.8234]], "relaxed_in": "r²SCAN+rVV10", "starting_structure": "a calculated one from the Alexandria database"}, "values": {"host_band_gap_eV": 1.13, "stable_charges": [1, 0], "further_charges_may_be_stable": true, "transition_levels": [{"charges": "+1/0", "above_valence_band_eV": 1.1, "below_conduction_band_eV": 0.03, "kind": "shallow donor"}]}, "ground_state": {"method": "r²SCAN+rVV10", "program": "our DFT code", "energy_above_hull_meV_per_atom": 9, "magnetic_order": "none"}, "notes_on_the_results": {"notes": ["VASP then ran DD-RSH-CAM on three of the defect's structures and on the perfect cell, with the atoms held. Those are the states that were stable in r²SCAN or might become so, and the hybrid hasn't tested any other charge. The valence-band top is the perfect cell's highest level, moved by r²SCAN's step from its k-point to the true top, and the gap of 1.1 eV is DD-RSH-CAM's by our DFT code. These values leave out spin–orbit coupling, which narrows the ground state's gap by 0.03 eV. DD-RSH-CAM's share of exact exchange falls from 100% at short range to 11% at long range, which is the inverse of the crystal's electronic permittivity, and is half way between at 0.4 Å. Our DFT code then ran each of VASP's DD-RSH-CAM supercells again, with its own PAW files, starting from VASP's spins, and sought no other spin. The hybrid's energies and forces, the potentials for its size corrections and the perfect cell's levels are all our DFT code's. VASP's runs give only the shapes and heights of the defect's orbitals, which decide whether a state counts, and the atoms' shares of the spin.", "As the Fermi level rises through the gap, the defect's charge goes from +1 to 0. (+1/0) is shallow: no supercell had that charge, and a hydrogen-like model with a calculated band mass of 0.63 free-electron masses binds it by roughly 0.034 eV. No negative state was found to be stable in the gap.", "Counting from the valence-band top, the study from r²SCAN+rVV10's energies, in HSE06's gap of 1.0 eV, has (+1/0) shallow, about 0.034 eV from the conduction-band bottom by a hydrogen-like model.", "At a charge of +1, its 2 nearest Zn (at first 2.66 Å away) move about 0.05 Å inwards.", "No run was made at a charge of 0, so a deeper state there isn't ruled out. No run was made at a negative charge, since the search stops where PBEsol shows no level of the defect's own for more electrons, so such a state isn't ruled out.", "The study in r²SCAN has these doubts, which the hybrid hasn't tested. With the Fermi level at the conduction-band bottom, P on Sb's site and a distant vacancy of P together cost 0.8 eV less, so there this vacancy may turn into such a pair.", "Separate calculations, on this crystal or similar ones, suggest that, at a charge of +2, +1 or 0, the vacancy may have a lower structure than this search found, in which an atom of another element has left its own site for the empty one. So a level may be off by some tenths of an eV. The values and notes are for the structures that were found, which may persist behind a barrier that wasn't calculated."]}, "run_times": {"this_property": ["Our DFT code, r²SCAN DFPT permittivity and Born charges with their ground state (10 atoms, 72 k-points, 216-point k-mesh for the density and further k-points of its own for the field's response): 2.0 min on 16 vCPUs (AMD EPYC).", "Our DFT code, RPA@r²SCAN dielectric matrix at one q-point with its ground state (10 atoms, 2 k-points, 1,238 empty bands, 150 eV screening cutoff): 34 s on 16 vCPUs (Intel Xeon).", "Our DFT code, DD-RSH-CAM single point (10 atoms, 48 k-points): 72 s on 16 vCPUs (Intel Xeon).", "Our DFT code, DD-RSH-CAM's screened stand-in single point with band energies (10 atoms, 48 k-points, bands at 1 k-point): 85 s on 16 vCPUs (Intel Xeon).", "Our DFT code, r²SCAN single point, 2 runs (10 atoms): 16 s (36 k-points) and 20 s (140 k-points) on 4 vCPUs (AMD EPYC).", "Our DFT code, r²SCAN single point with band energies (10 atoms, 72 k-points, bands at 134 k-points): 14 s on 16 vCPUs (AMD EPYC).", "Our DFT code, r²SCAN single point with band energies, 2 runs (10 atoms, 72 k-points): 12 s (bands at 16 k-points) and 14 s (bands at 15 k-points) on 4 vCPUs (AMD EPYC).", "Our DFT code, HSE06 single point with band energies (10 atoms, 48 k-points, bands at 1 k-point): 1.7 min on 16 vCPUs (Intel Xeon).", "Our DFT code, r²SCAN single point with band energies (10 atoms, 72 k-points, bands at 4 k-points): 16 s on 4 vCPUs (Intel Xeon).", "Our DFT code, r²SCAN DFPT Γ-point phonons, permittivity and Born charges with their ground state (10 atoms, 72 k-points, 216-point k-mesh for the density and further k-points of its own for the field's response): 2.6 min on 16 vCPUs (Intel Xeon).", "pydefect, finite-size charge corrections, 16 runs: 1 to 4 s each on 4 vCPUs, summing to 33 s.", "Our DFT code, DD-RSH-CAM single point of a supercell, 4 runs (1 k-point): from 72 s (49 atoms) to 3.8 min (49 atoms, spin-polarised) on 4 vCPUs (Intel Xeon), summing to 8.6 min.", "Its runs, timed or not, include those on the perfect crystal, and the semilocal search for the defect's structures."]}}